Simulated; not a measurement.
{"formula": "Ba2V2Te2O11", "space_group": "P2_1/m", "property": "relaxed structure and ground state", "method": {"name": "PBE+U (U = 2.4 eV on V)", "program": "dft", "in_general": "The crystal is relaxed with density functional theory in a plane-wave PAW code, using PBE+U, with spin. That is PBE, a GGA functional, with Dudarev's U of 2.4 eV on V, 2.8 eV on Cr, 3.9 eV on Mn, 3.5 eV on Fe, 3.32 eV on Co, 6.2 eV on Ni, 4.38 eV on Mo and 6.2 eV on W. DFT starts from a learned potential's guess (PET-MAD or PET-OMat) where that lies near the starting structure, and from the starting structure too where the guess goes far. A few collinear magnetic orders are tried wherever a moment survives, and the relaxation keeps the starting symmetry unless such an order, or an order of the orbitals, lowers it. All this is at 0 K, for perfectly ordered crystals, without zero-point energy, spin–orbit coupling or long-range dispersion forces. Each U acts on the metal's d orbitals, made orthogonal to its neighbours' orbitals. The values are those that Wang et al. use (2021, Sci. Rep. 11, 15496), but we refitted V's, Cr's and Fe's to measured enthalpies, since theirs act on other orbitals and are too strong on these. With a U the d electrons can settle in several states. So where a magnetic ion's electrons have a choice of orbitals, or a magnet has little or no gap, the DFT code searches for the lowest state within the cell. Where its orbitals have less symmetry than the crystal, the atoms are free to follow.", "caveats": ["The reference energies of O₂, F₂, Cl₂ and each metal with a U, and most values of U, were fitted to measured formation enthalpies, which may have included this crystal's."]}, "structure": {"cell": {"a": 7.669, "b": 7.779, "c": 9.758, "beta": 94.06}, "sites": [["Ba", "2e", 0.137, 0.25, 0.3555], ["Ba", "2e", 0.8564, 0.25, 0.921], ["V", "2e", 0.3918, 0.25, 0.0791], ["V", "2e", 0.6859, 0.25, 0.5075], ["Te", "4f", 0.2825, 0.0352, 0.7433], ["O", "2e", 0.1958, 0.25, 0.6481], ["O", "2e", 0.3363, 0.25, 0.895], ["O", "2e", 0.486, 0.25, 0.4312], ["O", "2e", 0.6176, 0.25, 0.1153], ["O", "2e", 0.6837, 0.25, 0.6772], ["O", "4f", 0.0751, 0.5181, 0.8216], ["O", "4f", 0.1948, 0.5685, 0.5551], ["O", "4f", 0.3025, 0.0759, 0.1476]], "relaxed_in": "PBE+U (U = 2.4 eV on V)", "starting_structure": "a measured one from the Crystallography Open Database", "before_relaxation": {"space_group": "P2_1/m", "cell": {"a": 7.508, "b": 7.669, "c": 9.571, "beta": 93.57}, "sites": [["Ba", "2e", 0.128, 0.25, 0.3601], ["Ba", "2e", 0.8707, 0.25, 0.9299], ["V", "2e", 0.3898, 0.25, 0.077], ["V", "2e", 0.6846, 0.25, 0.5144], ["Te", "4f", 0.2884, 0.0362, 0.739], ["O", "2e", 0.1929, 0.25, 0.6481], ["O", "2e", 0.3382, 0.25, 0.8904], ["O", "2e", 0.4839, 0.25, 0.437], ["O", "2e", 0.6163, 0.25, 0.1204], ["O", "2e", 0.6766, 0.25, 0.6842], ["O", "4f", 0.0812, 0.5203, 0.8214], ["O", "4f", 0.1947, 0.5665, 0.5503], ["O", "4f", 0.2966, 0.0747, 0.1442]]}}, "values": {"volume_Å3_per_atom": 17.08, "density_g_per_cm3": 4.62, "formation_energy_eV_per_atom": -2.374, "band_gap_eV": 3.31, "least_direct_gap_eV": 3.31, "magnetic_order": "none"}, "measured": ["Measured at an unlisted temperature: a = 7.508 Å, b = 7.669 Å, c = 9.571 Å and β = 93.57° (Zhang et al., Inorganic Chemistry, 2010; COD 4317374). The relaxed volume is 5.6% larger. In the measured cell, the relaxed fractional coordinates put every atom within 0.14 Å of its measured place."], "notes_on_the_results": {"notes": ["Relaxed Ba₂V₂Te₂O₁₁: space group P2_1/m, 34 atoms in the primitive cell, 17.08 Å³ per atom, 4.62 g/cm³", "Neighbours: Ba1 has 10 O at 2.73 to 3.16 Å. Ba2 has 8 O at 2.64 to 3.11 Å [1 more O at 3.71 Å]. V1 and V2 have 4 O at 1.66 to 1.82 Å [VO₄ tetrahedron, angles 102 to 112°]. Te has 4 O at 1.86 to 2.25 Å. O1 has 2 Te at 2.00 Å (113° apart) and 1 Ba at 2.86 Å. O2 has 1 V at 1.82 Å and 2 Te at 2.25 Å. O3, O4 and O5 have 1 V at 1.66 to 1.74 Å and 1 Ba at 2.64 to 2.73 Å. O6 has 1 Te at 1.86 Å and 3 Ba (1 at 2.89, 1 at 2.91 and 1 at 3.11 Å). O7 has 1 V at 1.81 Å, 1 Te at 2.07 Å (V–O–Te 118°) and 2 Ba at 3.09 and 3.16 Å. O8 has 1 V at 1.68 Å and 2 Ba at 2.81 and 2.87 Å. The shortest Ba–V distance is 3.44 Å.", "Formation energy: −2.374 eV per atom, from bcc Ba (space group Im-3m), V's fitted energy, trigonal Te (space group P3_121) and O₂'s fitted energy.", "Magnetism: no moments survive from a start with parallel spins.", "Occupations of the d shells' natural orbitals, out of 1 for each spin, with U = 2.4 eV on V: V1, 0.37, 0.36, 0.33, 0.30, 0.29 in both spins; V2, 0.37, 0.36, 0.33, 0.31, 0.28 in both spins.", "Band gap (PBE+U): 3.31 eV, direct, at the zone-boundary point k = (0.5, 0, −0.5). The valence bands are as high at the zone-boundary point k = (0.5, 0, 0), to within 0.01 eV. Here k is in the reciprocal axes of the conventional cell."]}, "run_times": {"this_calculation": ["The learned potential PET-OMat, first guess at the structure, which DFT may not use (34 atoms): 14 s on 4 vCPUs (Intel Xeon).", "PBE+U single point, 2 runs (34 atoms): 13 s (72 k-points) and 21 s (3×3×3 k-mesh, spin-polarised) on 16 vCPUs.", "PBE+U relaxation (34 atoms, 3×3×3 k-mesh, 11 steps): 56 s on 16 vCPUs (Intel Xeon).", "PBE+U single point with band energies, 2 runs (34 atoms, 72 k-points): 13 s (bands at 21 k-points) and 18 s (bands at 54 k-points) on 16 vCPUs (AMD EPYC).", "Together these used 33 vCPU-minutes."]}}